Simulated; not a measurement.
{"formula": "Ce2O3", "space_group": "P-3m1", "property": "relaxed structure and ground state", "method": {"name": "RPBE", "program": "dft", "in_general": "The crystal is relaxed with density functional theory in a plane-wave PAW code, using RPBE, a GGA functional, with spin. DFT starts from a learned potential's guess (PET-MAD or PET-OMat) where that lies near the starting structure, and from the starting structure too where the guess goes far. A few collinear magnetic orders are tried wherever a moment survives, and the relaxation keeps the starting symmetry unless such an order lowers it. All this is at 0 K, for perfectly ordered crystals, without zero-point energy, spin–orbit coupling, a Hubbard U or long-range dispersion forces.", "caveats": ["The ground state's runs didn't search the filling of the open d or f shell, so a state of lower energy, perhaps with a gap, may have been missed.", "A structure of 1926 has it in P321. This is the accepted one, in P-3m1."]}, "notes": ["Ce's 4f electrons are in the valence. Functionals often place such levels poorly, and we haven't tested RPBE on them."], "values": {"volume_Å3_per_atom": 15.96, "density_g_per_cm3": 6.83, "formation_energy_eV_per_atom": -3.132, "band_gap_eV": 0.0, "magnetic_order": "ferromagnetic", "net_spin_moment_μB_per_formula_unit": 2.0, "largest_atomic_spin_moment_μB": 0.83}, "structure": {"cell": {"a": 3.866, "c": 6.166}, "sites": [["Ce", "2d", "1/3", "2/3", 0.2465], ["O", "1a", 0, 0, 0], ["O", "2d", "1/3", "2/3", 0.6442]], "relaxed_in": "RPBE", "starting_structure": "a calculated one from the Materials Project", "before_relaxation": {"space_group": "P-3m1", "cell": {"a": 3.871, "c": 5.896}, "sites": [["Ce", "2d", "1/3", "2/3", 0.2387], ["O", "1a", 0, 0, 0], ["O", "2d", "1/3", "2/3", 0.6489]]}}, "notes_on_the_results": {"notes": ["Relaxed Ce₂O₃: space group P-3m1, 5 atoms in the primitive cell, 15.96 Å³ per atom, 6.83 g/cm³", "Neighbours: Ce has 7 O (3 at 2.33, 1 at 2.45 and 3 at 2.70 Å). O1 has 6 Ce at 2.70 Å. O2 has 4 Ce (3 at 2.33 and 1 at 2.45 Å). The shortest Ce–Ce distance is 3.77 Å.", "Formation energy: −3.132 eV per atom, from fcc Ce (space group Fm-3m) and O₂ molecules.", "Magnetism: ferromagnetic, with a net moment of 2.00 μB per formula unit (μ₀M = 0.292 T). The pairs that O bridges at over 140° are Ce–O–Ce at 5.40 Å (180°). The moments within atomic spheres, whose radii are about 0.4 of each atom's shortest bond and so grow with it, are Ce 0.83, O1 −0.04 μB.", "This is the lowest state found from 13 collinear starts. On the structure relaxed from parallel spins, rougher runs with fewer k-points give the states these energies in meV per Ce, by the share of Ce–Ce pairs that are opposed: parallel, 0; none at 3.77 Å, all at 3.84 Å and none at 5.40 Å, +27; all at 3.77 Å, all at 3.84 Å and all at 5.40 Å, +38; all at 3.77 Å, none at 3.84 Å and all at 5.40 Å, +49. With each relaxed and with the full k-points, the best other state lies 23 meV per Ce higher. The list leaves out further states, from +51 up.", "Band gap (RPBE): none, so it is a metal. The density of states at the Fermi level, averaged over about 0.1 eV, is 2.22 per eV per atom. Its spin polarisation is 100%, in favour of the majority spin. It is a half-metal: the minority spin has a gap of 3.79 eV, with the Fermi level 3.38 eV above the gap's lower edge."]}, "run_times": {"this_calculation": ["RPBE single point, 17 runs: from 1 s (5 atoms, 288 k-points, light settings) to 2.1 min (10 atoms, 144 k-points, spin-polarised, light settings) on 4 vCPUs, summing to 6.0 min.", "RPBE single point, 2 runs (10 atoms, 144 k-points, spin-polarised, light settings): 65 to 82 s each on 16 vCPUs (Intel Xeon).", "RPBE relaxation (5 atoms, 600 k-points, spin-polarised, 6 steps): 31 s on 4 vCPUs (AMD EPYC).", "RPBE relaxation (10 atoms, 300 k-points, spin-polarised, 7 steps): 38 s on 16 vCPUs (Intel Xeon).", "RPBE single point with band energies (5 atoms, 1,352 k-points, bands at 349 k-points, spin-polarised): 9 s on 16 vCPUs (AMD EPYC).", "RPBE single point with band energies, 2 runs (5 atoms, 1,352 k-points, spin-polarised): 12 s (bands at 21 k-points) and 13 s (bands at 77 k-points) on 4 vCPUs (AMD EPYC).", "Together these used 79 vCPU-minutes."]}}